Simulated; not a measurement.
{"formula": "Sr2Ca13", "space_group": "P-1", "property": "Bader charges", "method": {"name": "r²SCAN, with Bader's analysis of the density", "program": "our DFT code", "known_error": "In our tests on over 100 crystals, our DFT code's and VASP's mean charges of an element differed by 0.01 e in the median, and by about 0.3 e at most, in perchlorates, where our DFT code's match a calculation with all the electrons."}, "notes": ["Sites are numbered by element in the order of the structure's list, and are given only where an element's atoms differ by 0.05 e or more.", "A Bader charge is not an oxidation state: in a salt it's usually smaller, and in an alloy it also counts how the atoms share the space.", "Our own script averages the atoms' charges, and gives any maximum of the density on a bond between two like atoms of a non-metal or metalloid to those atoms.", "Electrons between the atoms, as in an electride, count as an atom's unless the density has a maximum there."], "structure": {"cell": {"a": 6.897, "b": 9.766, "c": 10.548, "alpha": 107.98, "beta": 96.12, "gamma": 90.22}, "sites": [["Sr", "2i", 0.0666, 0.1369, 0.3998], ["Ca", "1a", 0, 0, 0], ["Ca", "2i", 0.1349, 0.273, 0.8086], ["Ca", "2i", 0.1995, 0.4045, 0.1992], ["Ca", "2i", 0.274, 0.5361, 0.6026], ["Ca", "2i", 0.3334, 0.6676, 0.9978], ["Ca", "2i", 0.4044, 0.7969, 0.3935], ["Ca", "2i", 0.4675, 0.9348, 0.8033]], "relaxed_in": "r²SCAN", "starting_structure": "a calculated one from the Alexandria database"}, "values": {"mean_charges_e": {"Sr": 0.78, "Ca": -0.12}, "charges_of_unlike_sites_e": {"Ca1": 0.07, "Ca2": -0.07, "Ca3": -0.04, "Ca4": -0.26, "Ca5": 0.38, "Ca6": -0.45, "Ca7": -0.39}, "mean_basin_volumes_Å3": {"Sr": 34.0, "Ca": 46.4}}, "ground_state": {"method": "r²SCAN", "program": "our DFT code", "energy_above_hull_meV_per_atom": 12, "magnetic_order": "none"}, "run_times": {"this_property": ["Our DFT code, r²SCAN single point with Bader charges (15 atoms, 140 k-points): 30 s on 16 vCPUs (AMD EPYC)."]}}